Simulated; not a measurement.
{"formula": "Ca2La3Rh2", "space_group": "C2/m", "property": "orbital make-up of the electronic states", "method": {"name": "r²SCAN, with Löwdin's projections of the states", "program": "our DFT code", "known_error": "In our tests on 61 crystals, our DFT code and VASP agreed within 0.05 eV on a centre and 1 point on a share nine times in ten, but another choice of orbitals often changes a share by 10 to 60% of itself, and typically moves a centre by 0.1 eV, or by 0.3 for an early metal's d and 0.7 for a metal's p."}, "notes": ["Our DFT code projects the states on free atoms' orbitals, made orthogonal by Löwdin's method, and our own script averages over energy, so counts and shares are approximate.", "A shell's centre is the mean energy of the middle 80% of its filled states, over all its element's atoms, and its marks are the means around their 10% and 90% points. Its count includes its share of the bonds, so a formally empty shell has one too.", "Energies are from the Fermi level, and states are counted down to −12 eV, or −17 for La 5d. A shell may have gaps between its marks, so its centre is a mean and needn't be a level. Weight in a distant band can pull a mark far out, and the centre too.", "Densities of states are of both spins, and are converged to about 5%, except beside narrow peaks and in dips. Those at the Fermi level are averaged over about 0.1 eV, so beside a steep edge they take in its tail.", "The rest of the states lies in shells that aren't named, such as most elements' outer s, or in no orbital, as between the atoms. Most metals' empty p shells aren't projected on, so their neighbours' counts and shares take in part of that weight.", "The empty d shell of Ca is projected on for the shares, and not for the counts.", "The d shells of Ca and La are wide enough to take in part of the neighbours' states, so their weight in the filled states and at the Fermi level can be too high.", "The f shell of La is empty in the free atom, so its count is mixed in from other states, and its weight in the filled states and at the Fermi level depends much on the projection."], "values": {"filled_shells": {"La 5d": {"electrons_per_atom": 2.3, "centre_eV": -1.7, "lower_mark_eV": -3.0, "upper_mark_eV": -0.3}, "La 4f": {"electrons_per_atom": 0.2, "centre_eV": -1.92, "lower_mark_eV": -2.8, "upper_mark_eV": -0.3}, "Rh 4d": {"electrons_per_atom": 8.5, "centre_eV": -2.44, "lower_mark_eV": -3.0, "upper_mark_eV": -1.8}}, "states_at_the_fermi_level_per_eV_per_atom": 0.63, "mean_states_per_eV_per_atom_in_ranges_from_the_fermi_level": {"−1.5 to 0 eV": 0.65, "−0.3 to 0 eV": 0.66, "0 to 0.3 eV": 0.87, "0 to 1.5 eV": 1.11}, "shares_at_the_fermi_level_percent": {"La 5d": 52, "Ca 3d": 17, "Rh 4d": 7, "La 4f": 4, "the rest": 20}, "states_at_the_fermi_level_per_eV_per_atom_of_its_element": {"Ca 3d": 0.37, "La 5d": 0.76, "La 4f": 0.054, "Rh 4d": 0.16}}, "structure": {"cell": {"a": 12.95, "b": 3.954, "c": 9.496, "beta": 118.68}, "sites": [["Ca", "4i", 0.3222, 0, 0.1944], ["La", "2a", 0, 0, 0], ["La", "4i", 0.1162, 0, 0.4285], ["Rh", "4i", 0.331, 0, 0.7429]], "relaxed_in": "r²SCAN", "starting_structure": "a calculated one from the Alexandria database"}, "ground_state": {"method": "r²SCAN", "program": "our DFT code", "energy_above_hull_meV_per_atom": 30, "magnetic_order": "none"}, "notes_on_the_results": {"notes": ["Within 1.5 eV of the Fermi level the density of states, per eV and atom and averaged over about 0.1 eV, is highest (1.55) at +1.15 eV. Within 1.5 eV of the Fermi level it is lowest (0.46) at −1.40 eV."]}, "run_times": {"this_property": ["Our DFT code, r²SCAN single point with density of states, 2 runs (7 atoms, 10×10×10 k-mesh, 18×18×18 k-mesh for the density of states): 1.9 to 2.4 min each on 16 vCPUs (AMD EPYC).", "Of these, the runs added for the analysis of the shells (methods run: r²SCAN) used 30 vCPU-minutes.", "Of these, the runs added for the analysis of the Fermi level (methods run: r²SCAN) used 39 vCPU-minutes.", "A calculation may also rest on runs that weren't added for it."]}}